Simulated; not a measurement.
{"material": "amorphous Hf₈₇Lu₁₃ oxynitride with 31% N", "nominal_atomic_percent": {"Hf": 32.52, "Lu": 4.86, "N": 19.41, "O": 43.21}, "how_its_cells_were_made": "The learned potential PET-MAD-S 1.6 cooled 6 melts of about 99 atoms (starting temperature 4100 to 4500 K) at 90 to 300 K/ps, with its pressure corrected to DFT's, to 45% of their starting temperature, and then to 300 K in a few ps. VASP, in r²SCAN+rVV10 without spin, then relaxed each glass's atoms and volume at 0 K. Springs kept the hot anions from pairing. So fast a quench leaves more disorder than a real glass has, and the composition may really crystallise or unmix.", "cells": 5, "density": {"method": "The volume that VASP's r²SCAN+rVV10 gave after the learned potential's quench.", "known_error": "It was 4% from the measured density (root mean square) in 45 oxide glasses and dense films.", "g_per_cm3": 9.84}, "thermal_conductivity": {"method": "Calculated by the harmonic theory of Allen and Feldman, in r²SCAN+rVV10 without spin, by our plane-wave PAW DFT code. That relaxed each cell's atoms again at its volume, to 0.003 eV/Å, and found its force constants by perturbation theory, at 500 eV and Γ. They were interpolated to 4×4×4 wavevectors, with the long-ranged forces of the Born charges. A mode's diffusivity sums its couplings to the others by the heat flux, and we gave that sum's delta function a Gaussian's standard deviation of 1.1 to 1.2 meV, which is four spacings of the lower half of the modes. The modes have Bose–Einstein statistics, and the structure is frozen at every temperature. Anharmonicity, the long free paths of sound waves, any electrons' heat and a film's interfaces are left out.", "known_error": "It usually reads low, and it failed its check on films. For about 55 bulk oxide glasses at room temperature, it gave a median 0.8 of the measured value, and 0.65 to 1.1 for eight in ten. About a quarter of those were measured as diffusivities, which we multiplied by our own heat capacities. For 19 oxide and nitride films the median was 0.8 too, but that range was 0.5 to 1.6, and it predicted the changes between one laboratory's films no better than assuming none. In–Zn and In–Ga–Zn oxides read 0.45 to 0.75, and no oxide of Hf or Zr could be checked. Other temperatures are nearly unchecked, and the cold values can be much lower still, as Si₃N₄'s was at 100 K.", "numerical_tests": "In tests on three to fourteen oxide cells each, other k-points, a higher cutoff or HSE06 moved the value at 300 K by under 2%. Twice the atoms moved Al₂O₃'s by 2%, and SiO₂'s by −1 ± 8%. VASP's force constants, with our own sum, agreed within 3% in two cells.", "at_300_k_w_per_m_k": 0.806, "its_standard_error_over_the_cells": 0.008, "by_cell_at_300_k_w_per_m_k": {"1": 0.832, "2": 0.801, "3": 0.795, "4": 0.787, "5": 0.816}, "thermal_diffusivity_at_300_k_mm2_per_s": 0.328, "by_temperature_w_per_m_k": {"100 K": 0.417, "150 K": 0.56, "200 K": 0.669, "250 K": 0.749, "300 K": 0.806, "400 K": 0.878, "500 K": 0.919, "600 K": 0.943}}, "minimum_thermal_conductivity": {"method": "Cahill and Pohl's formula, for comparison, with the speeds of sound from Voigt's averages of VASP's r²SCAN+rVV10 elastic constants. For those a learned potential proposed how the ions follow a strain.", "known_error": "For about 75 oxides and nitrides, the value at 300 K was a median 1.0 times the measured one, and 0.7 to 1.6 for eight in ten. Such cells' Young's moduli average about a fifth under the measured ones, so the speeds are probably a tenth low.", "longitudinal_and_transverse_speeds_km_per_s": [4.72, 2.46], "at_300_k_w_per_m_k": 0.88, "at_high_temperature_w_per_m_k": 0.98}, "thermodynamics": {"method": "Our harmonic sums over the same r²SCAN+rVV10 modes of our DFT code, at constant volume.", "known_error": "They weren't checked against measurements. They leave out anharmonicity, expansion, the glass transition and the configurational entropy.", "heat_capacity_j_per_g_k": {"100 K": 0.111, "150 K": 0.16, "200 K": 0.199, "250 K": 0.228, "300 K": 0.25, "400 K": 0.278, "500 K": 0.293, "600 K": 0.303}, "vibrational_entropy_at_300_k_j_per_k_and_mole_of_atoms": 21.3, "zero_point_energy_mev_per_atom": 66.1}, "vibrations": {"method": "Our sums over the same harmonic r²SCAN+rVV10 modes and Allen–Feldman diffusivities of our DFT code, with the cells pooled. A participation ratio is 1 where all atoms share a mode's energy equally.", "known_error": "They weren't checked against measurements. In four cells of various glasses, VASP's wavenumbers agreed within about 5 cm⁻¹ (root mean square). So small a cell describes the lowest band poorly, and overstates a localised mode's participation ratio.", "columns": ["per cent of the modes", "their mean diffusivity in mm²/s", "per cent of the conductivity at 300 K", "their mean participation ratio at Γ", "per cent of the infrared intensity at Γ, by the Born charges of every cell"], "by_wavenumber_per_cm": {"0 to 50": [2.2, 0.724, 6.2, 0.22, 0.2], "50 to 100": [9.5, 0.442, 16.6, 0.25, 0.7], "100 to 150": [11.8, 0.383, 17.6, 0.27, 1.2], "150 to 200": [9.4, 0.344, 12.2, 0.31, 2.8], "200 to 250": [7.9, 0.221, 6.4, 0.3, 4.6], "250 to 300": [5.5, 0.211, 4.0, 0.27, 10.3], "300 to 350": [5.5, 0.286, 5.1, 0.28, 16.2], "350 to 400": [6.2, 0.322, 6.1, 0.3, 16.4], "400 to 450": [6.8, 0.317, 6.2, 0.3, 11.7], "450 to 500": [7.1, 0.301, 5.7, 0.3, 10.2], "500 to 550": [6.5, 0.29, 4.6, 0.28, 9.1], "550 to 600": [5.5, 0.272, 3.3, 0.27, 6.3], "600 to 650": [4.2, 0.268, 2.2, 0.25, 3.4], "650 to 700": [3.7, 0.264, 1.7, 0.25, 2.2], "700 to 750": [3.5, 0.242, 1.3, 0.2, 1.9], "750 to 800": [2.5, 0.149, 0.5, 0.13, 1.2], "800 to 850": [1.8, 0.084, 0.2, 0.05, 1.2], "850 to 900": [0.3, 0.04, 0.0, 0.03, 0.4], "950 to 1000": [0.1, 0.018, 0.0, 0.01, 0.1]}}, "dielectric_response": {"method": "Perturbation theory in r²SCAN+rVV10 by our DFT code, on a shifted 2×2×2 mesh, with the ions' part from the harmonic modes at Γ. One soft mode can dominate that part in a cell, so these are medians over every cell.", "known_error": "These weren't themselves checked against measurements. In 356 oxide cells both constants were a median 2% above those of a method in VASP, whose static constant erred by about 25% against measured oxides. That one was 1.6 to 1.8 times too high for five of nine films with much La or Zr, and only 0.4 to 0.6 of the four highest measured constants, those of Nb₂O₅, SrTa₂O₆, LaLuO₃ and a bismuth borate.", "electronic_dielectric_constant": 5.26, "static_dielectric_constant": 22.5, "mean_born_charges_e": {"Hf": 4.86, "Lu": 3.84, "N": -3.23, "O": -2.63}}, "notes_on_the_results": {"remarks": ["2 of the 6 melts showed Bragg peaks at first, and ended amorphous only when cooled again, faster.", "One melt gave no relaxation. The relaxation stalled."]}, "run_times": ["r²SCAN+rVV10 relaxation, perturbation theory with a field and Allen–Feldman sums in our DFT code, 5 runs (96 to 102 atoms): 864 to 1,105 s each on 16 vCPUs (AMD EPYC)."]}